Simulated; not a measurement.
{"formula": "SrAg2GeSe4", "space_group": "I222", "property": "effective masses", "method": {"name": "r²SCAN+rVV10 without spin–orbit coupling or phonons, as the bare bands' conductivity masses, averaged over each edge's carriers at 300 K", "program": "The DFT code and BoltzTraP2 26.3.1"}, "notes": ["A carrier's mass is the harmonic mean over directions.", "The distance to the next band is the least at one k-point, among the states within 0.1 eV of the edge.", "Coordinates of k are in the reciprocal axes of the conventional cell.", "The remaining notes are on the crystal's structure and ground state.", "r²SCAN+rVV10 puts Cu's and Ag's filled d levels too high, so such a compound's gap is typically 0.6 to 1.1 eV too narrow, and can close."], "caution": "Some of these results are doubtful; see the notes after them.", "values": {"electron_mass_mₑ": 0.4, "electron_masses_by_direction_mₑ": {"along a": 0.36, "along c": 0.39, "along b": 0.45}, "electron_density_of_states_mass_mₑ": 0.47, "effective_density_of_conduction_states_at_300_K_per_cm3": 8.2e+18, "conduction_bottom_at": "zone-boundary point k = (0, 0, 1)", "distance_to_the_next_conduction_band_eV": 1.5, "hole_mass_mₑ": 0.36, "hole_masses_by_direction_mₑ": {"along a": 0.27, "along b": 0.3, "along c": 0.72}, "hole_density_of_states_mass_mₑ": 0.37, "effective_density_of_valence_states_at_300_K_per_cm3": 5.7e+18, "valence_top_at": "zone-boundary point k = (0, 0, 1)", "distance_to_the_next_valence_band_eV": 1.77}, "structure": {"cell": {"a": 7.098, "b": 7.181, "c": 7.883}, "sites": [["Ag", "4i", 0, 0, 0.3111], ["Sr", "2b", 0.5, 0, 0], ["Ge", "2d", 0, 0.5, 0], ["Se", "8k", 0.1927, 0.3061, 0.1685]], "relaxed_in": "r²SCAN+rVV10", "starting_structure": "a calculated one, made by putting other elements into a structure from the Materials Project or the Crystallography Open Database and relaxing it with the learned potential PET-OMat"}, "ground_state": {"method": "r²SCAN+rVV10", "program": "dft", "energy_above_hull_meV_per_atom": 0, "magnetic_order": "none"}, "notes_on_the_results": {"notes": ["HSE06 puts the conduction bottom at Γ, so the electrons' masses may differ from these.", "The gap of these bands, 0.24 eV, is well under HSE06's with spin–orbit coupling, 0.73, so a light band's mass is probably too light."], "on_the_method": {"known_error": "These bands' gap is far from HSE06's, which our tests don't cover, and a light band's mass can then be off by a factor of two or more."}}, "run_times": {"this_property": ["r²SCAN+rVV10 single point with band energies (8 atoms, 108 k-points, bands at 51 k-points): 15 s on 4 vCPUs (AMD EPYC).", "r²SCAN+rVV10 single point with band energies, 5 runs (8 atoms, 108 k-points): from 11 s (bands at 166 k-points) to 21 s (bands at 210 k-points) on 16 vCPUs (AMD EPYC), summing to 78 s.", "BoltzTraP2, band interpolation and Boltzmann transport (8 atoms, 2 bands, 569 irreducible k-points): 21 s on 4 vCPUs (AMD EPYC).", "Together these used 23 vCPU-minutes."]}}